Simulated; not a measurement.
{"formula": "Cu2HgSnSeS3", "space_group": "Cm", "property": "point defect", "of": {"defect": "Al on Sn's site"}, "method": {"name": "r²SCAN supercell at one k-point, searched from several starting structures in PBEsol, corrected for its size, and set against HSE06's band edges", "program": "VASP 6.6.1, with our DFT code for the band edges and the permittivity, and pydefect 0.10.1 for the correction", "known_error": "Twenty-four acceptors' levels were 0.26 eV from measured ones on average, and mostly too deep; formation energies were 0.5 eV off for Schottky and Frenkel pairs, nearly all in halides, and a like calculation of neutral oxygen vacancies was 0.8 eV off; those tests had no host whose gap r²SCAN closes."}, "notes": ["Charges from +1 to −1 were calculated, in a supercell of 48 atoms whose images lie 10.5 Å apart. There, at one mean-value k-point, away from Γ, VASP relaxed eight defect structures with PBEsol, and then, with r²SCAN, the best at each charge that the defect held. A relaxation stops, often at its first step in the second functional, once it is predicted to gain under 4 meV more in the first or 8 meV in the second, and that gain is counted. One that runs out of steps may have up to 50 meV left. The size correction (after Kumagai and Oba) uses a static permittivity of 14.2 to 17.0 by axis, from our DFT code's perturbation theory with r²SCAN. That functional gives this crystal next to no gap, so the permittivity is a rough one, from a coarse k-mesh that avoids the points of high symmetry.", "The remaining notes are on the crystal's structure and ground state.", "r²SCAN puts Cu's and Ag's filled d levels too high, so such a compound's gap is typically 0.6 to 1.1 eV too narrow, and can close."], "caution": "Some of these results are doubtful; see the notes after them.", "values": {"host_band_gap_eV": 0.62, "stable_charges": [0, -1], "transition_levels": [{"charges": "0/-1", "above_valence_band_eV": 0.05, "below_conduction_band_eV": 0.57, "kind": "shallow acceptor"}], "formation_energy_with_fermi_level_at_valence_band_top_eV": {"0": 0.91, "-1": 0.96}, "formation_energy_with_fermi_level_in_mid_gap_eV": 0.65, "growth_for_these_energies": {"favours_the_defect": "most", "chemical_potentials_from_elements_at_0_K_eV": {"Al": -2.46, "Sn": -0.39}, "in_equilibrium_with": ["the phases into which the crystal would decompose, in its place", "solid SnS from the Materials Project", "solid Cu₃SnS₄ from Alexandria", "solid CuAlS₂ from the Materials Project"]}}, "structure": {"cell": {"a": 7.993, "b": 7.996, "c": 6.811, "beta": 125.59}, "sites": [["Cu", "4b", 0, 0.2354, 0], ["Hg", "2a", 0.4927, 0, 0.4815], ["Sn", "2a", 0.9855, 0, 0.4834], ["Se", "2a", 0.3779, 0, 0.7762], ["S", "2a", 0.8892, 0, 0.7654], ["S", "4b", 0.351, 0.2607, 0.2053]], "relaxed_in": "r²SCAN", "starting_structure": "a calculated one from the Open Quantum Materials Database"}, "ground_state": {"method": "r²SCAN", "program": "our DFT code", "energy_above_hull_meV_per_atom": 26, "magnetic_order": "none"}, "notes_on_the_results": {"notes": ["Aligned by the mean electrostatic potential, HSE06's valence-band top lies 0.58 eV below r²SCAN's, and its conduction-band bottom 0.01 eV above r²SCAN's, whose gap is 0.04 eV with the supercell's settings. Since its bands meet or nearly do, r²SCAN's edges needn't be the same states as HSE06's, so whatever rests on them is rough. Spin–orbit coupling is left out, and may narrow that gap by up to a few tenths of an eV. Unless it is said below, a deep level stays put while those edges move, so its depth changes by that edge's shift.", "The level (0/−1) is shallow: no deeper state of its hole was found by a search that began in PBEsol, and a hydrogen-like model with a calculated band mass of 0.96 free-electron masses binds it by roughly 0.051 eV.", "At a charge of −1, it has 3 S at 2.27 Å and 1 Se at 2.40 Å, where Sn had 3 S at 2.45 Å and 1 Se at 2.56 Å.", "These energies put the crystal 26 meV per atom above its competing phases of other formulas, which is within the functional's error, so it is taken as level with them, which narrows the chemical potentials' range or fixes them.", "With so narrow a gap in r²SCAN the bands are far from parabolic, so the band mass is rough, and so is a shallow level's depth. Only the nearest neighbours are listed, so longer bonds may be left out."]}, "run_times": {"this_property": ["Our DFT code, r²SCAN single point (8 atoms, 60 k-points): 6 s on 4 vCPUs (AMD EPYC).", "Our DFT code, HSE06 single point with band energies, 2 runs (8 atoms, 80 k-points): 1.7 min (bands at 5 k-points) and 2.6 min (bands at 2 k-points) on 16 vCPUs (Intel Xeon).", "Our DFT code, HSE06 single point (8 atoms, 80 k-points): 80 s on 16 vCPUs (Intel Xeon).", "Our DFT code, r²SCAN single point with band energies (8 atoms, 5×5×5 k-mesh, bands at 4 k-points): 12 s on 4 vCPUs (AMD EPYC).", "Our DFT code, r²SCAN DFPT permittivity and Born charges with their ground state (8 atoms, 48 k-points): 3.1 min on 16 vCPUs (Intel Xeon).", "Our DFT code, r²SCAN DFPT Γ-point phonons with their ground state (8 atoms, 48 k-points): 11 min on 16 vCPUs (Intel Xeon).", "pydefect, finite-size charge corrections, 7 runs: 2 s each on 4 vCPUs (AMD EPYC), summing to 14 s.", "Its runs, timed or not, include those on the perfect crystal, and any on an element, but not those behind its hull of competing phases."]}}